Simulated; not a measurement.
{"material": "amorphous Ti₀.₆Ca₀.₄O₁.₆ on 4H-SiC", "family": "amorphous insulators on GaN and silicon carbide", "design": {"channel": "4H-SiC", "host": "Ti", "guest": "Ca", "share": 0.4, "nitrogen": 0}, "what": "one cell of amorphous Ti₀.₆Ca₀.₄O₁.₆", "formula": "Ca16Ti24O64", "method": "Quenched from the melt with the learned potential PET-MAD, which also gave the vibrations, and relaxed with its cell in r²SCAN (our DFT code). The gap with vibrations is from one snapshot, so its difference from the gap at rest is noisy. A gap is at Γ. It passes over one filled level for every 20 anions, and up to as many empty ones that are spread over fewer than ten atoms. The optical permittivity is from r²SCAN in VASP.", "check_against_measurements": {"summary": "Barriers for holes were compared with 18 photoemission values from three groups, mostly of simple oxides on GaN. A change of insulator within one group's values was 0.63 eV off, against 1.03 eV for predicting no change, but among the metal oxides alone it was hardly better than predicting no change. Barriers for electrons failed the same check (1.6 eV off, no better than no change), and oxynitrides, the interface's own dipole and the other properties are unchecked.", "properties": {"barrier for holes": {"bar": "missed, with an error in a change of 0.63 eV, where 0.5 was allowed and predicting no change gives 1.03", "least_change_taken_as_resolved": "0.65 eV"}}, "failed": {"barrier for electrons": "an error in a change of 1.63 eV, against a bar of 0.50 and 1.60 for predicting no change"}}, "known_limit": "Against 12 measured cases on GaN and SiC, ten of this method's conduction edges were within about 0.8 eV, as often high as low. MgO's was about 3 eV too low, and that of an oxide of Al and Ti 1.5 eV too high. So a change in the barrier for electrons between insulators was no better than predicting none.", "caveats": ["By our own rule, a cell is partly crystallised if its cations' strongest Bragg peak is over half a perfect crystal's. Glassy ones have 0.15 to 0.4 of it, and some lie between.", "The hybrid's gaps of these glasses can miss those of real films by about 2 eV either way. Silica's is 9.9 eV against a measured 8.9 (Afanas'ev and Stesmans, 2000), and MgO's barriers on GaN are 2.3 eV for holes and 0.1 for electrons, against a measured 1.2 and 2.8 (Supardan and colleagues, 2019)."], "quench_ps": 14.1, "partly_crystallised": false, "density_g_cm3": 3.322, "optical_permittivity_zz": 3.965, "gap_ev": {"r2scan": 3.492, "hse06": 4.781, "dielectric_dependent_pbe0": 5.573, "dielectric_dependent_pbe0_with_vibrations": 5.343}, "cations": {"Ca": {"anions_around": 6.375, "median_bond_angstrom": 2.394}, "Ti": {"anions_around": 5.25, "median_bond_angstrom": 1.906}}, "largest_force_left_ev_angstrom": 0.041, "structure_from_learned_potential": {"lattice_angstrom": [[11.192, 0.0, 0.0], [0.0, 11.192, 0.0], [0.0, 0.0, 11.192]], "sites_fractional": [["O", 0.0669, 0.7288, 0.9633], ["Ca", 0.5166, 0.5683, 0.4957], ["Ti", 0.8192, 0.8579, 0.9606], ["O", 0.8201, 0.0205, 0.2384], ["Ca", 0.5415, 0.0966, 0.5082], ["O", 0.7901, 0.1048, 0.777], ["O", 0.0121, 0.2006, 0.6544], ["Ca", 0.2364, 0.2427, 0.3169], ["O", 0.951, 0.2621, 0.1168], ["O", 0.5408, 0.5566, 0.0822], ["Ti", 0.512, 0.2946, 0.2821], ["O", 0.4385, 0.8752, 0.4189], ["O", 0.0548, 0.478, 0.9916], ["O", 0.1779, 0.8253, 0.4759], ["Ti", 0.6968, 0.651, 0.8142], ["Ti", 0.9208, 0.8155, 0.244], ["O", 0.2726, 0.1227, 0.1346], ["O", 0.0451, 0.9762, 0.739], ["Ti", 0.9699, 0.6075, 0.9068], ["O", 0.0931, 0.477, 0.6462], ["O", 0.6174, 0.4222, 0.5946], ["Ca", 0.3964, 0.8969, 0.8577], ["O", 0.1537, 0.4058, 0.2173], ["Ti", 0.1059, 0.8679, 0.8618], ["O", 0.3721, 0.062, 0.6306], ["O", 0.7522, 0.2913, 0.9545], ["O", 0.5209, 0.6623, 0.3055], ["O", 0.3212, 0.2869, 0.7383], ["O", 0.2288, 0.831, 0.7572], ["O", 0.2334, 0.3062, 0.9754], ["Ti", 0.9022, 0.3597, 0.004], ["Ti", 0.4338, 0.6322, 0.9559], ["Ti", 0.6736, 0.9755, 0.1666], ["O", 0.5108, 0.319, 0.9635], ["O", 0.7732, 0.7712, 0.3509], ["O", 0.996, 0.6793, 0.2425], ["O", 0.5698, 0.8545, 0.1981], ["Ti", 0.9666, 0.2729, 0.5021], ["O", 0.0071, 0.6608, 0.7571], ["Ca", 0.1952, 0.7511, 0.1205], ["Ti", 0.356, 0.2184, 0.0354], ["O", 0.2605, 0.8673, 0.2697], ["O", 0.6453, 0.9819, 0.3672], ["O", 0.5601, 0.2258, 0.728], ["O", 0.0462, 0.9144, 0.1919], ["Ti", 0.3128, 0.7577, 0.4113], ["Ca", 0.4745, 0.4151, 0.7673], ["O", 0.1914, 0.9473, 0.9617], ["Ti", 0.776, 0.671, 0.4906], ["Ti", 0.5866, 0.8227, 0.3717], ["Ca", 0.6196, 0.1353, 0.9284], ["O", 0.9311, 0.6107, 0.5094], ["Ti", 0.4152, 0.1588, 0.7498], ["Ti", 0.9466, 0.5304, 0.661], ["O", 0.6227, 0.743, 0.5159], ["Ca", 0.0314, 0.5037, 0.3506], ["O", 0.8182, 0.6727, 0.9339], ["O", 0.5632, 0.9886, 0.7602], ["Ti", 0.4197, 0.5575, 0.2292], ["Ti", 0.7123, 0.9665, 0.7211], ["O", 0.808, 0.8039, 0.1212], ["O", 0.8564, 0.3776, 0.5964], ["O", 0.4542, 0.4393, 0.3449], ["O", 0.7624, 0.6229, 0.665], ["Ti", 0.6356, 0.4053, 0.0217], ["Ca", 0.1924, 0.9855, 0.604], ["O", 0.6472, 0.4971, 0.8607], ["O", 0.3103, 0.5539, 0.0813], ["Ca", 0.2191, 0.6432, 0.6893], ["O", 0.6479, 0.2676, 0.4023], ["O", 0.0065, 0.2058, 0.8944], ["Ti", 0.822, 0.9954, 0.4123], ["Ca", 0.4078, 0.9994, 0.2375], ["Ti", 0.957, 0.1073, 0.7787], ["Ca", 0.1314, 0.3304, 0.784], ["Ca", 0.8009, 0.234, 0.2491], ["Ca", 0.7407, 0.3369, 0.7536], ["O", 0.3699, 0.7655, 0.0056], ["O", 0.4301, 0.1724, 0.3547], ["O", 0.8877, 0.139, 0.4348], ["O", 0.703, 0.9666, 0.9978], ["Ca", 0.7103, 0.627, 0.1883], ["O", 0.748, 0.9767, 0.5639], ["O", 0.3456, 0.6588, 0.5338], ["Ti", 0.1952, 0.4368, 0.0727], ["O", 0.5511, 0.7135, 0.8527], ["O", 0.7623, 0.832, 0.7992], ["O", 0.3529, 0.5644, 0.8323], ["O", 0.6364, 0.3478, 0.1775], ["Ca", 0.0675, 0.0831, 0.0614], ["O", 0.9562, 0.8979, 0.4015], ["O", 0.4073, 0.1051, 0.914], ["O", 0.9095, 0.4595, 0.8216], ["O", 0.1004, 0.3236, 0.4458], ["Ti", 0.1257, 0.9279, 0.3456], ["O", 0.7134, 0.544, 0.4064], ["O", 0.876, 0.3669, 0.3803], ["Ti", 0.7281, 0.3919, 0.4765], ["O", 0.1646, 0.0672, 0.4011], ["O", 0.3914, 0.321, 0.1653], ["O", 0.5784, 0.1039, 0.1497], ["O", 0.2888, 0.634, 0.2941], ["O", 0.9465, 0.9494, 0.9388], ["O", 0.811, 0.4727, 0.0762]]}, "structure_after_r2scan": {"lattice_angstrom": [[11.006, 0.027, 0.275], [0.027, 11.362, 0.213], [0.275, 0.213, 11.26]], "sites_fractional": [["O", 0.0616, 0.7354, 0.9484], ["Ca", 0.5081, 0.5583, 0.4969], ["Ti", 0.8267, 0.8599, 0.9542], ["O", 0.8146, 0.0345, 0.236], ["Ca", 0.5496, 0.1015, 0.5056], ["O", 0.796, 0.103, 0.7797], ["O", 0.0042, 0.2091, 0.6537], ["Ca", 0.2301, 0.2357, 0.3122], ["O", 0.9521, 0.2643, 0.1039], ["O", 0.5363, 0.5527, 0.0929], ["Ti", 0.506, 0.2966, 0.2871], ["O", 0.4227, 0.8721, 0.4242], ["O", 0.0502, 0.4879, 0.9891], ["O", 0.1692, 0.8104, 0.4731], ["Ti", 0.6968, 0.6547, 0.8147], ["Ti", 0.9228, 0.81, 0.2439], ["O", 0.2641, 0.1252, 0.1366], ["O", 0.0749, 0.9887, 0.7274], ["Ti", 0.9682, 0.6123, 0.8998], ["O", 0.0991, 0.4843, 0.6383], ["O", 0.6181, 0.4256, 0.6014], ["Ca", 0.4023, 0.8987, 0.867], ["O", 0.1402, 0.397, 0.2117], ["Ti", 0.1156, 0.8772, 0.8541], ["O", 0.3864, 0.0684, 0.6352], ["O", 0.753, 0.2969, 0.9531], ["O", 0.4795, 0.6677, 0.3165], ["O", 0.327, 0.2932, 0.7331], ["O", 0.2447, 0.8287, 0.7568], ["O", 0.2383, 0.3161, 0.9752], ["Ti", 0.899, 0.3684, 0.9999], ["Ti", 0.4352, 0.6303, 0.9641], ["Ti", 0.6721, 0.9732, 0.1681], ["O", 0.5083, 0.321, 0.9703], ["O", 0.7735, 0.7619, 0.3453], ["O", 0.0078, 0.6807, 0.2398], ["O", 0.5824, 0.8393, 0.2044], ["Ti", 0.9656, 0.2748, 0.4998], ["O", 0.0059, 0.6614, 0.7473], ["Ca", 0.1845, 0.7567, 0.11], ["Ti", 0.3559, 0.2239, 0.0389], ["O", 0.261, 0.8455, 0.264], ["O", 0.64, 0.9745, 0.3667], ["O", 0.567, 0.2304, 0.7412], ["O", 0.0488, 0.9139, 0.1907], ["Ti", 0.3083, 0.7377, 0.4073], ["Ca", 0.4748, 0.416, 0.7794], ["O", 0.1987, 0.9434, 0.9593], ["Ti", 0.7699, 0.6655, 0.4837], ["Ti", 0.5746, 0.8231, 0.3764], ["Ca", 0.6215, 0.1351, 0.9316], ["O", 0.9288, 0.6094, 0.5021], ["Ti", 0.4189, 0.1644, 0.7531], ["Ti", 0.9491, 0.535, 0.6547], ["O", 0.6133, 0.7343, 0.5133], ["Ca", 0.0571, 0.5129, 0.3587], ["O", 0.8131, 0.6747, 0.9355], ["O", 0.5683, 0.994, 0.7762], ["Ti", 0.3987, 0.5532, 0.2397], ["Ti", 0.717, 0.9747, 0.7217], ["O", 0.8237, 0.8051, 0.1165], ["O", 0.8593, 0.3848, 0.5941], ["O", 0.4479, 0.4379, 0.3495], ["O", 0.7609, 0.6279, 0.6645], ["Ti", 0.6332, 0.4053, 0.0263], ["Ca", 0.2305, 0.9627, 0.5902], ["O", 0.6436, 0.5029, 0.8672], ["O", 0.3005, 0.5575, 0.0926], ["Ca", 0.2228, 0.6418, 0.7037], ["O", 0.6468, 0.2739, 0.4086], ["O", 0.0215, 0.1975, 0.8869], ["Ti", 0.8223, 0.004, 0.4061], ["Ca", 0.392, 0.0009, 0.249], ["Ti", 0.968, 0.1047, 0.7781], ["Ca", 0.1322, 0.3288, 0.7696], ["Ca", 0.81, 0.2453, 0.2518], ["Ca", 0.7445, 0.3418, 0.7549], ["O", 0.3718, 0.7621, 0.0121], ["O", 0.4303, 0.1691, 0.3576], ["O", 0.8976, 0.1417, 0.4263], ["O", 0.7107, 0.9648, 0.9996], ["Ca", 0.7029, 0.6398, 0.1793], ["O", 0.738, 0.9949, 0.56], ["O", 0.3401, 0.6534, 0.5402], ["Ti", 0.1885, 0.4403, 0.0702], ["O", 0.5511, 0.7194, 0.8559], ["O", 0.7716, 0.8386, 0.7959], ["O", 0.3529, 0.5642, 0.8471], ["O", 0.6333, 0.325, 0.1749], ["Ca", 0.0694, 0.083, 0.0577], ["O", 0.9483, 0.8984, 0.3979], ["O", 0.4026, 0.1143, 0.9173], ["O", 0.911, 0.4623, 0.8215], ["O", 0.1075, 0.3212, 0.4482], ["Ti", 0.1272, 0.9137, 0.3443], ["O", 0.7056, 0.5428, 0.4015], ["O", 0.8805, 0.3712, 0.3808], ["Ti", 0.7283, 0.3949, 0.4777], ["O", 0.1883, 0.0452, 0.3891], ["O", 0.3854, 0.3182, 0.1747], ["O", 0.5612, 0.0828, 0.1401], ["O", 0.2576, 0.6056, 0.3163], ["O", 0.9536, 0.9566, 0.9234], ["O", 0.8004, 0.4712, 0.079]]}, "run_times": ["r²SCAN and HSE06 on the channel's crystal in our DFT code (8 atoms): 8 s on 16 vCPUs (Intel Xeon).", "melt, quench and vibrations of the glass with PET-MAD, 6 runs (104 atoms): 1,650 to 1,858 s each on 4 vCPUs (AMD EPYC).", "r²SCAN relaxation of the glass in our DFT code, 6 runs (104 atoms): 216 to 1,390 s each on 16 vCPUs (AMD EPYC, Intel Xeon).", "levels of the glass in our DFT code, once with HSE06 and twice with dielectric-dependent PBE0, 6 runs (104 atoms): 281 to 527 s each on 16 vCPUs (AMD EPYC, Intel Xeon).", "melt and quench of the insulator on the channel with PET-MAD, 10 runs (279 atoms): 1,044 to 2,653 s each on 16 vCPUs (AMD EPYC, Intel Xeon).", "r²SCAN relaxation of the stack in our DFT code, 10 runs (375 atoms): 287 to 959 s each on 16 vCPUs (Intel Xeon)."]}